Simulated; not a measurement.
{"property": "binding energies and charge levels of a defect pair", "host": "wurtzite GaN", "formula": "GaN", "space_group": "P6_3mc", "defect": "S on a site of N next to S on a site of N", "symbol": "S_N–S_N", "method": "The defects' values and the gaps are calculated by DFT, and not measured. The main ones are the hybrid HSE06's, with r²SCAN's beside them where those were obtained. The program is the DFT code, a plane-wave PAW code, at 420 eV, with one mean-value k-point in each supercell. In every functional the cell is held at r²SCAN's lattice, and the host's sites and the distances between them are r²SCAN's. At each charge r²SCAN relaxed many starts in the small cell (sites, bonds made or broken, spins and random moves), and the best of those in the main cell. HSE06 then relaxed the best few at the charges that might be stable, with further starts where a carrier might settle on one atom. Charged cells have Kumagai and Oba's correction (Phys. Rev. B 89, 195205), by our own code, with the static permittivity. Band edges are the perfect crystal's in the same functional, a hybrid's from a coarse mesh plus r²SCAN's change to a fine one, and they aren't shifted to the measured gap. As a check of the size, r²SCAN's lowest structures were relaxed again in the large cell. There is no spin–orbit coupling, dispersion term or vibrational energy. Each run's spin is collinear and fixed. Open shells with no net spin were tried only on dangling bonds in a covalent crystal, or where some moments had turned over by themselves. Holes on separate anions were mostly tried only with parallel spins, so their net spin is undecided.", "known_error": "Against 60 measured levels of pairs, most of them in Si and none a deep one in an oxide, this method's HSE06 missed by 0.09 eV on average and by at most 0.42, so close levels or spins may be in the wrong order, and 14 of the 60 came out metastable or at or beyond a band's edge. Against 18 measured binding energies HSE06 missed by 0.21 eV on average and by at most 0.74, nearly always binding too strongly. Other functionals' values weren't checked against measurements. Levels in wide-gap oxides and nitrides are probably less sure, since they move with the share of exact exchange. The large cell moved about 95% of r²SCAN's levels and bindings by 0.09 eV or less, though it tends to move a layered host's further. Searching 61 defects again, with three times the random moves, found a lower state in HSE06 for 5 of them, by 0.2 to 0.5 eV, and at 7 of 183 stable charges.", "definitions": "The two parts are nearest neighbours of their kinds of site, and an interstitial lies beside its partner or on an atom beside it. A binding energy is the separate parts' energy less the pair's, so it's positive where they attract. At a fixed charge the parts share it in the cheapest way that their counted states allow, which may leave a hole (h⁺) or an electron (e⁻) to the crystal. At a given Fermi level each has its own stable charge, and electrons come and go at that level. A neutral defect is the lowest of its neutral state and its charged ones with their carriers given to the crystal, at the band's edge or self-trapped. Each charge has the lowest sites, shape and spin that were found for it, so a level may join states on unlike sites. Levels are thermodynamic. Stable charges, structures and unlabelled values are HSE06's. A level at or just beyond an edge is of a localised state, and may lie inside the real gap, above all where HSE06's is too narrow. Another functional's values are for the same charges, from its own valence band, and may lie outside its own gap. They're left out where no such state was obtained in it, or its lowest isn't counted. A state isn't counted if a carrier has over 30% of its weight spread on the far half of the atoms, so shallow, hydrogen-like levels are missing, and such a donor or acceptor shows as charged across the gap. Nor is one in which the host breaks down at an extreme charge, by joining its anions with more holes than the parts bring or by further atoms leaving their sites, though most that have a milder charge's shape do count, as do most pairs with v_O at +2. Such states weren't searched in full. A state's energy is its cell's less the perfect cell's, with its electrons exchanged at the valence band's top and no reservoir for its atoms. Its nearest atoms are in Å from its middle. An atom's moment is the spin in its share of the cell, which can be a neighbour's dangling bond's. A small v is a vacancy.", "notes_with_values_in_HSE06_unless_they_name_another_method": [], "band_gap_eV": {"HSE06": 3.2, "r2SCAN": 2.35}, "binding_energies": {"at_fixed_charge": [{"reaction": "S_N(+1) + S_N(+1) → S_N–S_N(+2)", "binding_eV": {"HSE06": -0.5, "r2SCAN": -0.5, "r2SCAN_in_the_large_cell": -0.46}}], "by_fermi_level_in_HSE06": [{"fermi_level": "the valence band's top", "reaction": "S_N(+1) + S_N(+1) → S_N–S_N(+2)", "binding_eV": {"HSE06": -0.5}}, {"fermi_level": "mid-gap", "reaction": "S_N(+1) + S_N(+1) → S_N–S_N(+2)", "binding_eV": {"HSE06": -0.5}}, {"fermi_level": "the conduction band's bottom", "reaction": "S_N(+1) + S_N(+1) → S_N–S_N(+2)", "binding_eV": {"HSE06": -0.5}}], "between_neutral_defects_in_HSE06": {"binding_eV": {"HSE06": -0.5}, "with_their_carriers_in_the_crystal": ["S_N–S_N(+2)", "S_N(+1)"]}, "further_apart_in_r2SCAN": {"charge": 2, "about": "Some pairings beyond nearest neighbours, on the nearest pair's kinds of site, each relaxed once at its spin, with no search. A negative energy means that it's bound more strongly.", "pairings": [{"sites_apart_Å": 4.5, "energy_above_the_nearest_pair_eV": {"r2SCAN": -0.2}}, {"sites_apart_Å": 4.5, "energy_above_the_nearest_pair_eV": {"r2SCAN": -0.19}}, {"sites_apart_Å": 4.5, "energy_above_the_nearest_pair_eV": {"r2SCAN": -0.18}}]}}, "stable_charges_in_HSE06": [2], "charge_transition_levels": [], "parts_alone": {"S_N": {"stable_charges_in_HSE06": [1], "charge_transition_levels": []}}, "states": [{"method": "HSE06", "charge": 2, "stable_for_fermi_levels_eV": [0.0, 3.2], "net_spin_μB": 0, "structure": "One S lies on a 4-fold site of N, with 4 Ga at 2.23 to 2.28 Å. One S lies on a 4-fold site of N, with 4 Ga at 2.23 to 2.28 Å. Those two atoms are 3.25 Å apart.", "energy_eV": {"HSE06": -1039.08}, "of_which_Kumagai_Oba_correction_eV": 0.91, "nearest_atoms": ["S -0.82 -1.40 0.00", "S 0.82 1.40 0.00", "Ga 1.07 -0.62 0.89", "Ga -0.80 -3.52 0.77", "Ga 2.66 2.44 0.78", "Ga -1.04 2.43 0.79", "Ga -2.64 -0.32 0.79", "Ga 0.81 1.37 -2.28", "Ga -0.79 -1.39 -2.28"]}], "search": {"charges_tried": [0, 1, 2, 3, 4], "r2SCAN_relaxations_in_the_small_cell": 240, "r2SCAN_relaxations_in_the_main_cell": 9, "HSE06_relaxations": 1}, "host_crystal": {"lattice": "relaxed in r²SCAN", "primitive_cell_Å": ["3.1830 0.0000 0.0000", "-1.5915 2.7566 0.0000", "0.0000 0.0000 5.1833"], "atoms_Å": ["Ga 0.0000 1.8377 0.0001", "Ga 1.5915 0.9189 2.5917", "N 0.0000 1.8377 1.9530", "N 1.5915 0.9189 4.5447"], "static_permittivity_in_r2SCAN_xx_yy_zz": [9.6, 9.6, 10.6], "supercells": {"small": {"atoms": 72, "nearest_image_Å": 9.9}, "main": {"atoms": 156, "nearest_image_Å": 12.6, "matrix": [[3, -1, 1], [-2, -3, 2], [1, -2, -2]], "k_point": [0.23, 0.27, 0.25]}, "large": {"atoms": 312, "nearest_image_Å": 16.4}}}, "run_times": ["search of many r²SCAN relaxations, four at a time, in the small cell, 7 runs (72 atoms): 372 to 836 s each on 16 vCPUs (AMD EPYC).", "r²SCAN relaxation, in the main cell, 14 runs: 49 to 121 s each on 8 vCPUs (AMD EPYC).", "HSE06 band edges, in the primitive cell (4 atoms): 11 s on 32 vCPUs (AMD EPYC).", "r²SCAN band edges, in the primitive cell, 2 runs (4 atoms): 6 to 9 s each on 32 vCPUs (AMD EPYC).", "HSE06 relaxation, in the main cell, 2 runs: 6 s each on one H100.", "r²SCAN relaxation, in the large cell: 58 s on 32 vCPUs (AMD EPYC).", "r²SCAN relaxation, in the large cell: 6 s on one H100."]}